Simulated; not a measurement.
{"formula": "C6H16Cl2N2", "space_group": "P2_1/c", "property": "electric field gradients and quadrupole couplings", "method": {"name": "r²SCAN+rVV10", "program": "dft", "known_error": "In our tests on 74 crystals, 83 quadrupole couplings of various elements lay typically 10% from the measured ones, and within 25% four times in five, though small ones can be far off."}, "notes": ["The gradients are for atoms at rest. Vzz is the tensor's principal value of largest size. A coupling is the size of eQVzz/h, for the isotope's tabulated quadrupole moment Q (Stone, IAEA, INDC(NDS)-0833, 2021). A site's number counts its element's sites in the structure's order.", "Our tests had no ²H, and no ¹⁴N in a molecule. Where water or a CH₃, NH₃ or NH₄ group turns, a measured coupling is an average, and can be far smaller.", "The remaining notes are on the crystal's structure and ground state.", "In a crystal of molecules, the gap in r²SCAN+rVV10 was typically 35 to 45% narrower than by G₀W₀ in our tests."], "values": {"sites": {"C1": {"Vzz_1e21_V_per_m2": 3.73, "asymmetry": 0.09}, "C2": {"Vzz_1e21_V_per_m2": -0.66, "asymmetry": 0.66}, "C3": {"Vzz_1e21_V_per_m2": -0.83, "asymmetry": 0.73}, "H1": {"Vzz_1e21_V_per_m2": 2.51, "asymmetry": 0.03, "isotope": "2H", "quadrupole_coupling_size_MHz": 0.174, "highest_NQR_line_MHz": 0.132}, "H2": {"Vzz_1e21_V_per_m2": 2.53, "asymmetry": 0.04, "isotope": "2H", "quadrupole_coupling_size_MHz": 0.175, "highest_NQR_line_MHz": 0.133}, "H3": {"Vzz_1e21_V_per_m2": 2.56, "asymmetry": 0.07, "isotope": "2H", "quadrupole_coupling_size_MHz": 0.177, "highest_NQR_line_MHz": 0.136}, "H4": {"Vzz_1e21_V_per_m2": 2.67, "asymmetry": 0.03, "isotope": "2H", "quadrupole_coupling_size_MHz": 0.185, "highest_NQR_line_MHz": 0.14}, "H5": {"Vzz_1e21_V_per_m2": 2.62, "asymmetry": 0.02, "isotope": "2H", "quadrupole_coupling_size_MHz": 0.181, "highest_NQR_line_MHz": 0.137}, "H6": {"Vzz_1e21_V_per_m2": 2.73, "asymmetry": 0.02, "isotope": "2H", "quadrupole_coupling_size_MHz": 0.189, "highest_NQR_line_MHz": 0.143}, "H7": {"Vzz_1e21_V_per_m2": 2.55, "asymmetry": 0.03, "isotope": "2H", "quadrupole_coupling_size_MHz": 0.177, "highest_NQR_line_MHz": 0.134}, "H8": {"Vzz_1e21_V_per_m2": 2.66, "asymmetry": 0.01, "isotope": "2H", "quadrupole_coupling_size_MHz": 0.184, "highest_NQR_line_MHz": 0.139}, "N": {"Vzz_1e21_V_per_m2": 1.97, "asymmetry": 0.07, "isotope": "14N", "quadrupole_coupling_size_MHz": 0.973, "highest_NQR_line_MHz": 0.745}, "Cl": {"Vzz_1e21_V_per_m2": -1.86, "asymmetry": 0.78, "Vzz_axis": "at 68° to the line to its nearest atom, an H", "isotope": "35Cl", "quadrupole_coupling_size_MHz": 3.67, "highest_NQR_line_MHz": 2.01}}}, "structure": {"cell": {"a": 5.194, "b": 14.756, "c": 7.364, "beta": 123.01}, "sites": [["C", "4e", 0.1667, 0.0847, 0.0888], ["C", "4e", 0.1821, 0.5824, 0.5362], ["C", "4e", 0.3059, 0.5052, 0.7004], ["H", "4e", 0.2021, 0.2213, 0.1816], ["H", "4e", 0.2069, 0.1493, 0.3573], ["H", "4e", 0.2372, 0.1019, -0.0226], ["H", "4e", 0.2507, 0.5728, 0.4205], ["H", "4e", 0.2448, 0.5179, 0.8192], ["H", "4e", 0.2782, 0.6468, 0.6191], ["H", "4e", 0.5227, 0.1596, 0.3473], ["H", "4e", 0.4436, 0.0031, 0.7121], ["N", "4e", 0.284, 0.1583, 0.2543], ["Cl", "4e", 0.0095, 0.1517, 0.5438]], "relaxed_in": "r²SCAN+rVV10", "starting_structure": "a measured one from the Crystallography Open Database"}, "ground_state": {"method": "r²SCAN+rVV10", "program": "dft", "energy_above_hull_meV_per_atom": 62, "magnetic_order": "none"}, "notes_on_the_results": {"notes": ["By Löwdin's projections, Cl's p orbital along the axis of Vzz holds 1.93 electrons, and the two across it 1.88 each on average. These counts move charge from anions to cations, so they compare only between sites with like neighbours, and to about 0.03 electron. In our tests an imbalance of under 0.2 electron followed the gradient poorly."]}, "run_times": {"this_property": ["r²SCAN+rVV10 single point with electric field gradients (52 atoms, 80 k-points): 14 s on 16 vCPUs (AMD EPYC).", "r²SCAN+rVV10 single point (52 atoms, 80 k-points): 21 s on 16 vCPUs (AMD EPYC).", "Together these used 9.3 vCPU-minutes."]}}